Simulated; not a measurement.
{"formula": "Ti9InAl2", "space_group": "P4/mmm", "property": "altermagnetism and spin splitting", "method": {"name": "r²SCAN", "program": "The DFT code and BoltzTraP2 26.3.1", "known_error": "Its classing of a given order agreed with a second analysis for all 137 antiferromagnets in our tests, and r²SCAN overstated the largest splitting by 40% in the one metal that we set against photoemission (Yang et al., arXiv:2405.12575)."}, "notes": ["The remaining notes are on the crystal's structure and ground state.", "r²SCAN can give a metal moments that are too large, or that the real one lacks, and can choose the wrong order."], "caution": "The crystal's structure or ground state is in some doubt; see the notes after the results.", "structure": {"cell": {"a": 4.1, "c": 12.221}, "sites": [["Ti", "1a", 0, 0, 0], ["Ti", "2e", 0, 0.5, 0.5], ["Ti", "2g", 0, 0, 0.3366], ["Ti", "4i", 0, 0.5, 0.1749], ["In", "1c", 0.5, 0.5, 0], ["Al", "2h", 0.5, 0.5, 0.336]], "relaxed_in": "r²SCAN", "starting_structure": "a calculated one from the Alexandria database"}, "values": {"is_altermagnet": true, "largest_spin_moment_within_a_sphere_μB": 0.56, "wave_type": "d", "mean_splitting_in_the_top_1_eV_of_filled_states_eV": 0.055, "mean_splitting_in_the_bottom_1_eV_of_empty_states_eV": 0.061, "largest_spin_polarisation_of_a_current_percent": 16, "is_clearly_below_other_sorts_of_order": false, "best_other_order_less_best_altermagnet_meV_per_magnetic_atom": -9.3}, "ground_state": {"method": "r²SCAN", "program": "dft", "energy_above_hull_meV_per_atom": 29, "magnetic_order": "antiferromagnetic", "kind_of_order_is_decided_in_this_method": false}, "notes_on_the_results": {"notes": ["In the calculated order, spins are opposed in all of the Ti2–Ti2 pairs at 2.90 Å and in all of the Ti4–Ti4 pairs at 2.90 Å. An element's sites are numbered as they come in the structure. The real crystal's pattern can be another.", "It is an altermagnet, of d-wave type. No translation or inversion takes one spin's atoms to the other's, but a fourfold rotation does. So the two spins' bands are split, with a sign that changes across two surfaces through Γ. Of the orders that were searched, the best that isn't an altermagnet lies within 4 meV per magnetic atom of it, which is too close to rank. An order that alternates from cell to cell is no altermagnet. For each of the 5 distinct ways to double the cell, the one that is most like this order was also run, with no atom moved from this order's own relaxed structure. The lowest of those, which alternates across the (100) planes, lies 9.3 meV per magnetic atom lower. The energy that is given for the best other order counts the lowest of the doubled cells too.", "The splittings leave out spin–orbit coupling, and are between each band and the same band of the other spin at its k-point. A mean splitting is over a mesh of 1,009 k-points that is skewed to keep off the planes where symmetry allows no splitting. The largest splitting found in the top 1 eV of the filled states is 0.41 eV, between −0.36 and +0.05 eV from the Fermi level, at X. Bands are paired in order of energy, which understates a splitting where they cross. By BoltzTraP2, at 300 K and with one relaxation time for both spins, a current is polarised by up to 16%, one way along [0 1 0] and the other way along [1 0 0].", "The remaining notes are on the crystal's structure and ground state.", "The magnetic order is undecided, since the lowest states are too close to rank with confidence."]}, "run_times": {"this_property": ["r²SCAN single point with band energies (12 atoms, 486 k-points, bands at 504 k-points, spin-polarised): 52 s on 16 vCPUs (AMD EPYC).", "BoltzTraP2, band interpolation and Boltzmann transport for one spin (12 atoms, 12 bands, 196 irreducible k-points): 3 s on 16 vCPUs (AMD EPYC).", "r²SCAN single point, 6 runs (spin-polarised): from 20 s (12 atoms, 256 k-points) to 2.5 min (24 atoms, 128 k-points) on 16 vCPUs (AMD EPYC), summing to 8.8 min.", "Together these used 2.6 vCPU-hours."]}}